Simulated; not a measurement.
{"what": "The passage of one Ir atom through monolayer InSe with no defect.", "series": ["Metals through monolayer InSe with no defect (the metal changes)", "Ir through openings in monolayer InSe (the opening changes)", "Ir through sheets with no defect (the sheet changes)"], "method": "Plane-wave PAW DFT in our DFT code, with a smooth cutoff about 570 eV, Gaussian smearing of 0.01 eV, a dipole correction and a search for lower electronic states at each minimum and top. Structures, and every value that names no other method, are from r²SCAN+rVV10 on Γ alone, at its own lattice constant. The values of HSE06+rVV10, rev-vdW-DF2, RPBE are single points at those structures, and not their own minima or saddles. HSE06's rVV10 has our DFT code's own fitted damping. RPBE has no dispersion. Each value under energies includes the change that r²SCAN+rVV10 gave on a Γ-centred 3×3 k-mesh. The periodic cell is neutral, with one guest, and the sheet free-standing, with no substrate, metal film or field. Energies are static, with no zero-point or thermal terms, and with collinear spin and no spin–orbit coupling.", "search": "The learned potential PET-MAD-S 1.6 proposed the structures: it dropped the atom on up to ten spots of each face (or of one, where they're alike) and put it at 16 random places in the sheet, all within 2.9 Å of the cell's middle, and relaxed 4 ways through, of which 1 had its minima relaxed in DFT. The minima and tops given here were then relaxed in r²SCAN+rVV10, with every atom free and the cell fixed, the tops by a climbing elastic band. The atom was also dropped on any of the usual sites that those lacked in r²SCAN+rVV10 itself. The path is the lowest over all those hops, which may be joined through copies by symmetry. Hops that looked far lower than the highest weren't climbed. No path was tried on which the atom stays behind in place of one of the sheet's, so a lower route may exist. The landings and the path were chosen on the coarser k-mesh. In choosing the deepest minimum, one more within 0.15 eV of the lowest was also compared on the finer one.", "lab_check": "The barriers are unchecked, as we found no measured one for a metal's passage through a known opening. Against related measurements, mostly on supported sheets or bulk crystals, r²SCAN+rVV10 missed two of our marks. Taking a top under the free atom's energy plus 0.3 eV as passable, it gave 4 of 5 reported outcomes (3 of them inferred with DFT's help), but not the only one that was blocked, Au at bilayer silica. For K on graphene it gave a binding 46% (0.46 eV) stronger, and a height just over 7% lower, than those on graphite, against marks of 25% and 7%. It met our marks on 6 bond lengths in graphene's holes (1.2% off on average; 4 are EXAFS fits of N-doped carbon powders) and on adatoms' sites and magnetism (5 of 6 right, but not Co's site).", "known_errors": "The search can miss a lower path or minimum. A second one, with other random starts and twice the effort, moved 5 of 58 random cases' barriers by over 0.1 eV: one down by 0.4 eV (53%), and four up by 8 to 14%. Another learned potential led DFT to a barrier over 0.1 eV lower in 2 of 27 (by 4 to 5%), and to such a deeper minimum in 1 of 28 (by 7% of its binding). Cells about twice as large moved 10 barriers by 0.05 eV on average (1.5% of their mean, but 45% of the smallest), and their binding energies by up to 7%, though the cases that depend most on the k-mesh weren't among them. In 4 cases VASP, on the same structures, differed by up to 0.02 eV in the barrier (at most 8%) and up to 0.13 eV in the binding energy (29% of that one).", "definitions": "A minimum counts if the guest has pulled none of the sheet's atoms from its place, or else only where no other was found. A landing is the lowest such one that an atom dropped from that side relaxed into, which can lie within the sheet, or at which the proposed paths stopped at over 3.2 Å from the middle on that side, if the way from there has the same top. A barrier is the path's top over that landing, so it leaves out the energy to get away again afterwards. The binding energy is the free atom's and the empty sheet's, less that of the deepest minimum that counts, which needn't lie on the path. A height is over the sheet's middle plane, as that lies about the atom. The solid metal is fcc Ir. An atom is out of its place if it has lost over half of its bonds or, except at a landing, if the guest has taken its site. Such exchanges weren't searched for, and can lie much deeper.", "empty_sheet": {"cell": "In32Se32", "unstrained_lattice_constant_A": 4.007, "faces_are_alike": true, "widest_straight_channel_radius_to_the_nuclei_A": 2.31, "cell_moment_muB": {"r²SCAN+rVV10": 0.0, "HSE06+rVV10": 0.0, "rev-vdW-DF2": 0.0, "RPBE": 0.0}, "highest_filled_and_lowest_empty_level_from_the_upper_vacuum_eV": {"r²SCAN+rVV10": [-6.32, -4.19], "HSE06+rVV10": [-6.59, -4.11]}}, "free_atom_moment_muB": {"r²SCAN+rVV10": 3.0, "HSE06+rVV10": 3.0, "rev-vdW-DF2": 3.0, "RPBE": 3.0}, "outcome": "A trap lies on the path, out of which the atom has to climb about 1.6 eV in r²SCAN+rVV10, more than the barrier from above.", "energies": {"barrier_from_above_eV": {"r²SCAN+rVV10": 0.73, "HSE06+rVV10": 0.72, "rev-vdW-DF2": 0.69, "RPBE": 0.82}, "binding_energy_eV": {"r²SCAN+rVV10": 5.65, "HSE06+rVV10": 5.65, "rev-vdW-DF2": 5.68, "RPBE": 4.55}, "top_over_the_free_atom_eV": {"r²SCAN+rVV10": -3.49, "HSE06+rVV10": -3.36, "rev-vdW-DF2": -3.87, "RPBE": -2.78}, "top_over_the_deepest_minimum_eV": {"r²SCAN+rVV10": 2.16, "HSE06+rVV10": 2.29, "rev-vdW-DF2": 1.81, "RPBE": 1.77}, "deepest_minimum_over_the_solid_metal_eV": {"r²SCAN+rVV10": 1.93}, "top_over_the_solid_metal_eV": {"r²SCAN+rVV10": 4.09}}, "agreement": {"barrier_from_above": "The 4 functionals span 0.13 eV (18% of r²SCAN+rVV10's value), and agree on the sign.", "binding_energy": "The 4 functionals span 1.13 eV (20% of r²SCAN+rVV10's value), and agree on the sign.", "top_over_the_free_atom": "The 4 functionals span 1.09 eV (31% of r²SCAN+rVV10's value), and agree on the sign."}, "landing_from_above": {"height_A": 2.65, "nearest_neighbours_A": {"Se": [2.3, 2.63, 2.63], "In": [2.57, 2.57]}, "guest_hirshfeld_moment_muB": 0.49, "guest_bader_charge_e": -0.34, "sheet_bonds_opened": ["In–Se from 2.64 to 3.32 Å", "In–Se from 2.64 to 3.32 Å"], "largest_move_of_a_sheet_atom_A": 0.81, "cell_moment_muB": {"r²SCAN+rVV10": 1.0, "HSE06+rVV10": 1.0, "rev-vdW-DF2": 1.0, "RPBE": 1.0}, "highest_filled_and_lowest_empty_level_from_the_upper_vacuum_eV": {"r²SCAN+rVV10": [-5.49, -4.56], "HSE06+rVV10": [-5.88, -4.26]}}, "deepest_minimum": {"height_A": 0.0, "nearest_neighbours_A": {"Se": [2.71, 2.71], "In": [2.75, 2.75, 2.75, 2.75, 2.75, 2.75]}, "guest_hirshfeld_moment_muB": 0.34, "guest_bader_charge_e": -0.84, "largest_move_of_a_sheet_atom_A": 0.05, "cell_moment_muB": {"r²SCAN+rVV10": 1.0, "HSE06+rVV10": 1.0, "rev-vdW-DF2": 1.0, "RPBE": 1.0}, "highest_filled_and_lowest_empty_level_from_the_upper_vacuum_eV": {"r²SCAN+rVV10": [-5.17, -4.69], "HSE06+rVV10": [-5.33, -4.51]}}, "top_of_the_path": {"height_A": 1.67, "nearest_neighbours_A": {"Se": [2.42, 2.48], "In": [2.52, 2.66, 2.74]}, "guest_hirshfeld_moment_muB": 0.46, "guest_bader_charge_e": -0.46, "sheet_bonds_opened": ["In–Se from 2.64 to 3.19 Å", "In–Se from 2.64 to 3.44 Å"], "largest_move_of_a_sheet_atom_A": 0.68, "cell_moment_muB": {"r²SCAN+rVV10": 1.0, "HSE06+rVV10": 1.0, "rev-vdW-DF2": 1.0, "RPBE": 1.0}, "highest_filled_and_lowest_empty_level_from_the_upper_vacuum_eV": {"r²SCAN+rVV10": [-5.45, -4.84], "HSE06+rVV10": [-5.72, -4.61]}, "energy_of_bending_the_sheet_alone_eV": 2.0}, "path": {"about": "From above to below, in r²SCAN+rVV10, without the finer mesh. Energies count from the landing from above, and the images' include the smearing's entropy.", "steps": [{"minimum_eV": 0.0, "height_A": 2.65, "nearest_neighbours_A": {"Se": [2.3, 2.63, 2.63], "In": [2.57, 2.57]}}, {"hop": "climbed", "top_eV": 0.72, "images_height_A": [2.65, 2.63, 2.25, 1.67, 1.14, 0.5, 0.23, 0.12, 0.28], "images_eV": [0.0, 0.06, 0.33, 0.72, 0.31, -0.31, -0.84, -0.79, -0.85], "images_cell_moment_muB": [1.0, 1.0, 1.0, 1.0, 1.0, 1.0, 1.0, 1.0, 1.0]}, {"minimum_eV": -0.85, "height_A": 0.28, "nearest_neighbours_A": {"In": [2.62, 2.62, 2.69, 2.7, 2.71, 2.71]}}, {"hop": "climbed", "top_eV": -0.83, "images_height_A": [0.28, 0.14, 0.11, -0.02, -0.13, -0.28], "images_eV": [-0.85, -0.83, -0.83, -0.84, -0.83, -0.85], "images_cell_moment_muB": [1.0, 1.0, 1.0, 1.0, 1.0, 1.0]}, {"minimum_eV": -0.85, "height_A": -0.28, "nearest_neighbours_A": {"In": [2.62, 2.62, 2.69, 2.7, 2.71, 2.71]}}, {"hop": "a copy of another by symmetry", "top_eV": 0.72, "images_height_A": [-0.28, -0.12, -0.23, -0.5, -1.14, -1.67, -2.25, -2.63, -2.65], "images_eV": [-0.85, -0.79, -0.84, -0.31, 0.31, 0.72, 0.33, 0.06, 0.0], "images_cell_moment_muB": [1.0, 1.0, 1.0, 1.0, 1.0, 1.0, 1.0, 1.0, 1.0]}, {"minimum_eV": 0.0, "height_A": -2.65, "nearest_neighbours_A": {"Se": [2.3, 2.63, 2.63], "In": [2.57, 2.57]}}]}, "structures": {"about": "Cartesian positions in Å, from r²SCAN+rVV10, of the guest and of 24 of the sheet's atoms about its way.", "cell": [[16.03, 0.0, 0.0], [-8.015, 13.882, 0.0], [0.0, 0.0, 19.0]], "empty": ["In 0.00 2.31 1.39", "In 0.00 2.31 -1.39", "Se 2.00 1.16 2.67", "Se 2.00 1.16 -2.67", "Se 0.00 4.63 2.67", "Se 0.00 4.63 -2.67", "In 2.00 -1.16 1.39", "In 2.00 -1.16 -1.39", "Se 4.01 -2.31 2.67", "Se 4.01 -2.31 -2.67", "In 4.01 2.31 1.39", "In 4.01 2.31 -1.39", "Se -4.01 -2.31 2.67", "Se -4.01 -2.31 -2.67", "In -4.01 2.31 1.39", "In -4.01 2.31 -1.39", "Se -2.00 1.16 2.67", "Se -2.00 1.16 -2.67", "In 0.00 -4.63 1.39", "In 0.00 -4.63 -1.39", "In -2.00 -1.16 1.39", "In -2.00 -1.16 -1.39", "Se 0.00 -2.31 2.67", "Se 0.00 -2.31 -2.67"], "landing_from_above": ["Ir 0.00 -0.48 2.69", "In 0.00 2.38 1.37", "In 0.00 2.32 -1.42", "Se 1.92 1.31 2.84", "Se 1.99 1.18 -2.74", "Se 0.00 4.71 2.64", "Se 0.00 4.65 -2.67", "In 2.06 -1.12 1.30", "In 2.06 -1.14 -1.49", "Se 3.99 -2.29 2.65", "Se 4.04 -2.34 -2.76", "In 3.96 2.26 1.36", "In 3.98 2.31 -1.43", "Se -3.98 -2.29 2.65", "Se -4.04 -2.34 -2.76", "In -3.95 2.26 1.36", "In -3.98 2.31 -1.43", "Se -1.92 1.30 2.84", "Se -1.99 1.18 -2.74", "In 0.00 -4.57 1.55", "In 0.00 -4.57 -1.26", "In -2.05 -1.13 1.29", "In -2.06 -1.14 -1.49", "Se 0.00 -2.68 3.39", "Se 0.00 -2.31 -2.65"], "deepest_minimum": ["Ir -2.01 1.16 0.00", "In 0.04 2.33 1.42", "In 0.03 2.33 -1.42", "Se 2.02 1.15 2.69", "Se 2.01 1.15 -2.69", "Se 0.00 4.64 2.68", "Se 0.00 4.63 -2.69", "In 2.00 -1.15 1.39", "In 2.00 -1.15 -1.39", "Se 4.00 -2.31 2.66", "Se 4.00 -2.31 -2.66", "In 4.01 2.31 1.40", "In 4.00 2.31 -1.39", "Se -4.02 -2.32 2.68", "Se -4.02 -2.32 -2.69", "In -4.05 2.34 1.42", "In -4.05 2.34 -1.42", "Se -2.01 1.16 2.71", "Se -2.01 1.15 -2.70", "In 0.01 -4.62 1.39", "In 0.00 -4.62 -1.39", "In -2.00 -1.20 1.42", "In -2.00 -1.20 -1.42", "Se 0.02 -2.32 2.69", "Se 0.01 -2.32 -2.69"], "top_of_the_path": ["Ir -0.25 -0.31 1.70", "In 0.20 2.37 1.36", "In -0.02 2.40 -1.43", "Se 2.17 1.31 2.93", "Se 1.98 1.10 -2.52", "Se 0.06 4.64 2.67", "Se -0.03 4.69 -2.76", "In 2.26 -1.14 1.86", "In 1.64 -1.01 -0.95", "Se 4.25 -2.41 2.81", "Se 3.74 -2.20 -2.31", "In 4.10 2.34 1.47", "In 3.99 2.31 -1.32", "Se -4.02 -2.34 2.61", "Se -4.25 -2.42 -3.05", "In -3.89 2.22 1.31", "In -4.00 2.30 -1.48", "Se -1.87 1.19 2.70", "Se -1.99 1.24 -2.83", "In 0.07 -4.53 1.48", "In -0.04 -4.57 -1.32", "In -2.37 -1.38 0.87", "In -2.25 -1.19 -1.86", "Se 0.15 -2.39 2.98", "Se 0.01 -2.27 -2.64"]}, "run_times": ["relaxation with r²SCAN+rVV10 in our DFT code (4 atoms): 9 s on 8 vCPUs (AMD EPYC).", "starting structures, relaxed by the learned potential PET-MAD-S 1.6 (64 atoms): 29 s on 4 vCPUs (AMD EPYC).", "r²SCAN+rVV10 relaxations in our DFT code, with searches for lower electronic states, 12 runs (64 to 65 atoms): 48 to 1,252 s each on 16 vCPUs (AMD EPYC, Intel Xeon).", "a search for resting places and paths, by the learned potential PET-MAD-S 1.6 (65 atoms): 737 s on 8 vCPUs (AMD EPYC).", "r²SCAN+rVV10 climbing elastic band in our DFT code, with a search for lower electronic states at its top, 2 runs (65 atoms): 859 to 2,435 s each on 16 vCPUs (AMD EPYC).", "single points in our DFT code, with searches for lower electronic states, by r²SCAN+rVV10, rev-vdW-DF2, RPBE, 6 runs (1 to 65 atoms): 139 to 680 s each on 16 vCPUs (AMD EPYC, Intel Xeon).", "HSE06+rVV10 single point in our DFT code, started from r²SCAN+rVV10's, with searches for lower electronic states, 5 runs (1 to 65 atoms): 28 to 44 s each on one H200.", "single points in our DFT code, with searches for lower electronic states, by r²SCAN+rVV10 (64 atoms): 80 s on 16 vCPUs (Intel Xeon).", "r²SCAN+rVV10 relaxation of the solid metal in our DFT code (1 atoms): 9 s on 8 vCPUs (AMD EPYC)."]}